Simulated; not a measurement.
{"formula": "CrPt6Au", "space_group": "P4/mmm", "property": "relaxed structure and formation energy", "method": {"name": "r²SCAN", "program": "dft", "known_error": "On magnetic metals in our tests, it missed measured formation enthalpies by 0.08 eV per atom and volumes by 2% on average. Its competing phases and elements may have used any of our builds. Put on one zero, their energies agreed within 0.13 meV per atom in nine of ten, but about one magnetic run in fifty ended in another state."}, "notes": ["A learned potential took the relaxation's first steps, and DFT finished it. No distortion of lower symmetry was looked for, except any that an order of spins or orbitals brings, so the crystal may be unstable against one.", "The values with spin–orbit coupling rest on a further run, with no atom moved and the spins started along c. All the others leave it out.", "The hull is built from a list of measured and predicted phases of these elements, in the same method. Most of those were relaxed by a learned potential and then loosely by DFT, which in a few left the potential's cell as it was.", "In our tests the cohesive energies of 22 transition metals missed by 0.4 eV per atom on average, and a compound carries its elements' errors in proportion.", "The states at the Fermi level are averaged over about 0.1 eV.", "A label such as Pt1 counts that element's sites, in the structure's order.", "The formation energy is relative to antiferromagnetic bcc Cr, fcc Pt and fcc Au.", "Our list of phases has no other structure of this formula, so none was compared.", "r²SCAN puts the magnetic metals Cr, Fe and Co too low in energy beside many of their compounds, so one that has been made can seem unstable, most of all where that element is among its competing phases. In our tests, the formation energies of CoSb, Co₂P, Zr₂Co, HfCo₂, FeGe, FeSi and Cr₃Si lay about 0.1 to 0.2 eV per atom above measured ones, but those of Pt's alloys with Cr or Fe (CrPt₃, FePt, FePt₃ and Fe₃Pt) lay about as far below.", "r²SCAN can give a metal moments that are too large, or that the real one lacks, and can choose the wrong order."], "values": {"formation_energy_eV_per_atom": -0.16, "energy_above_hull_meV_per_atom": 23, "cohesive_energy_eV_per_atom": 5.28, "band_gap_eV": 0.0, "states_at_fermi_level_per_eV_per_atom": 1.01, "unenhanced_sommerfeld_coefficient_mJ_per_K2_per_mol_of_atoms": 2.39, "density_g_per_cm3": 19.26, "volume_Å3_per_atom": 15.3, "magnetic_order": "antiferromagnetic", "kind_of_order_is_decided_in_this_method": true, "net_moment_μB_per_formula_unit": 0.0, "formation_energy_with_spin_orbit_eV_per_atom": -0.151, "band_gap_with_spin_orbit_eV": 0.0, "states_at_fermi_level_with_spin_orbit_per_eV_per_atom": 0.95, "dimensions_of_bonding": 3, "is_polar": false, "nearest_neighbours_Å": {"Cr–Pt": 2.73, "Pt–Pt": 2.73, "Pt–Au": 2.78}, "neighbours": {"Cr": "12 Pt (8 at 2.73 and 4 at 2.78 Å) [cuboctahedron]", "Pt1": "8 Pt at 2.73 Å and 4 Cr at 2.78 Å [cuboctahedron]", "Pt2": "4 Au at 2.78 Å and 8 Pt at 2.85 Å [cuboctahedron]", "Pt3": "2 Cr at 2.73 Å, 8 Pt (2 at 2.73, 4 at 2.78 and 2 at 2.85 Å) and 2 Au at 2.85 Å [cuboctahedron]", "Au": "12 Pt (4 at 2.78 and 8 at 2.85 Å) [cuboctahedron]"}, "shortest_distances_of_other_pairs_Å": {"Cr–Cr": 3.94, "Au–Au": 3.94, "Cr–Au": 3.95}, "lowest_mixture_of_other_formulas": [{"formula": "CrPt5", "space_group": "Cmmm", "share_of_atoms": 0.5, "formation_energy_eV_per_atom": -0.239, "structure_is_from": "Alexandria"}, {"formula": "CrPt8", "space_group": "I4/mmm", "share_of_atoms": 0.375, "formation_energy_eV_per_atom": -0.17, "structure_is_by_analogy": true}, {"formula": "Au", "share_of_atoms": 0.125}], "energy_above_that_mixture_meV_per_atom": 23}, "structure": {"cell": {"a": 3.937, "c": 7.894}, "sites": [["Cr", "1a", 0, 0, 0], ["Pt", "1c", 0.5, 0.5, 0], ["Pt", "1d", 0.5, 0.5, 0.5], ["Pt", "4i", 0, 0.5, 0.2387], ["Au", "1b", 0, 0, 0.5]], "relaxed_in": "r²SCAN", "before_relaxation": {"source": "a calculated one from the Alexandria database", "space_group": "P4/mmm", "cell": {"a": 3.966, "c": 7.919}, "sites": [["Cr", "1a", 0, 0, 0], ["Pt", "1c", 0.5, 0.5, 0], ["Pt", "1d", 0.5, 0.5, 0.5], ["Pt", "4i", 0, 0.5, 0.2366], ["Au", "1b", 0, 0, 0.5]]}}, "run_times": {"relaxation_and_ground_state": ["The learned potential PET-OMat, first guess at the structure, which DFT may not use (8 atoms): 9 s on 4 vCPUs (Intel Xeon).", "r²SCAN single point, 10 runs: from 6 s (8 atoms, 294 k-points, light settings) to 56 s (8 atoms, 810 k-points, spin-polarised) on 4 vCPUs (AMD EPYC), summing to 3.9 min.", "r²SCAN single point, 3 runs (16 atoms, spin-polarised): from 13 s (150 k-points, light settings) to 17 s (392 k-points) on 16 vCPUs (AMD EPYC), summing to 43 s.", "r²SCAN relaxation, 3 runs (spin-polarised): from 12 s (8 atoms, 294 k-points, 4 steps) to 31 s (16 atoms, 392 k-points, 4 steps) on 16 vCPUs (AMD EPYC), summing to 59 s.", "r²SCAN relaxation, 2 runs (16 atoms, spin-polarised): 6.9 min (147 k-points, 6 steps) and 8.5 min (392 k-points, 5 steps) on 16 vCPUs (AMD EPYC).", "r²SCAN single point, 2 runs (16 atoms, 392 k-points, spin-polarised): 99 s to 2.5 min each on 16 vCPUs (AMD EPYC).", "r²SCAN single point with band energies (16 atoms, 392 k-points, bands at 99 k-points, spin-polarised): 35 s on 16 vCPUs (AMD EPYC).", "r²SCAN single point with density of states (16 atoms, 72 k-points, 576-point k-mesh for the density of states, spin-polarised): 24 s on 16 vCPUs (AMD EPYC).", "r²SCAN+SOC single point with density of states (16 atoms, 72 k-points, 576-point k-mesh for the density of states): 54 s on 16 vCPUs (AMD EPYC).", "Together these used 6.4 vCPU-hours."]}}